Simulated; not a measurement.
{"series": "Crystals of Ga with 2 ligands bound by 1 Cl, 1 ligand bound by 2 N", "what_changes": "the ligands, or the crystal's form", "about": "These values are gathered from the members' own records, and the series may have further members that aren't given here. A pair of members is compared in the methods that have both. The methods disagree on it if two put it in opposite orders, each by more than any stated margin, and it's otherwise too close to tell if one is within that margin. Signs are counted likewise. A percentage is null where the mean size is within the margin. Agreement between methods doesn't show that they're right.", "quantities": [{"quantity": "the static energy of sublimation, in kJ/mol", "methods_and_checks": ["Plane-wave PAW DFT in VASP 6.6.1, at 520 eV, without spin–orbit coupling. rev-vdW-DF2 relaxed the crystal, with its cell and in its starting symmetry unless a mode at Γ proved clearly unstable, and the free molecule. r²SCAN-D4, r²SCAN+rVV10 and, in all but the dearest crystals, PBE0-D4 are single points on those structures. The compound is taken to stay this crystal and to evaporate whole: melting, other crystal forms, the loss of a ligand and decomposition weren't calculated, so a value doesn't show that it can be sublimed. In a check against measurements, rev-vdW-DF2 met our marks for enthalpies and temperatures, but missed our mark for changes between like compounds. They're mostly halides, carbonyls, cyclopentadienyls and β-diketonates, with no amide or alkoxide. Some vibrations, single points and gases' shapes were redone after its first scores. On 69 measured crystals the enthalpy's mean error was 13% in rev-vdW-DF2, 13% in r²SCAN-D4, 19% in r²SCAN+rVV10 and 11% in PBE0-D4, with biases of +8%, +3%, +17% and +3%. Part of that is the measurements', as two of one compound differ by 13% on average, in the 39 that have several. In rev-vdW-DF2 the change between 92 like pairs was off by 14 kJ/mol (81% of its mean size), with the right sign in 40 of the 53 changes of 10 kJ/mol or more. On 29, the kelvins at which a measured pressure is reached were off by 8%, 12%, 8% and 12%, in that order of methods, and the pressures by a mean 1.0, 1.6, 1.0 and 1.7 powers of ten. For the 16 metal-organics, hypothetical packings included, log10 of the calculated pressure over the measured one averaged +1.2, +1.9, +0.1 and +2.4, and 9 M(acac)3's entropies of sublimation were 12 to 20% too high, which r²SCAN+rVV10's high enthalpies offset. Hypothetical packings were off by 24% in 25 enthalpies and 15% in 6 temperatures, in rev-vdW-DF2. The worst temperature, ZrBr4's, was off by -44%."], "members": [{"member": "Ga(C8H19N2)Cl2 (C8H19N2 is CN(C)CC[N-]C(C)(C)C) in P2_1, hypothetical, packed as its analogue in COD 7047036", "rev-vdW-DF2": 117.6, "r²SCAN-D4": 109.5, "r²SCAN+rVV10": 120.4, "PBE0-D4": 110.1}, {"member": "Ga(C19H36N3)Cl2 (C19H36N3 is CC(C)N(C(=NC1CCCCC1)[N-]C1CCCCC1)C(C)C) in C2/c, hypothetical, packed as its analogue in COD 7022186", "rev-vdW-DF2": 158.4, "r²SCAN-D4": 142.2, "r²SCAN+rVV10": 162.5, "PBE0-D4": 138.3}], "agreement": {"margin": 2.0, "all methods": {"on_each_member's_sign": {"agree": 2, "disagree": 0}, "on_each_pair's_order": {"agree": 1, "disagree": 0}}, "r²SCAN-D4 against rev-vdW-DF2": {"on_each_member's_sign": {"agree": 2, "disagree": 0}, "on_each_pair's_order": {"agree": 1, "disagree": 0}, "mean_difference": -12.2, "mean_absolute_difference_as_percent_of_the_mean_size": 8.8, "mean_absolute_difference_in_changes_between_members_as_percent_of_their_mean_size": 19.9}, "r²SCAN+rVV10 against rev-vdW-DF2": {"on_each_member's_sign": {"agree": 2, "disagree": 0}, "on_each_pair's_order": {"agree": 1, "disagree": 0}, "mean_difference": 3.45, "mean_absolute_difference_as_percent_of_the_mean_size": 2.5, "mean_absolute_difference_in_changes_between_members_as_percent_of_their_mean_size": 3.2}, "PBE0-D4 against rev-vdW-DF2": {"on_each_member's_sign": {"agree": 2, "disagree": 0}, "on_each_pair's_order": {"agree": 1, "disagree": 0}, "mean_difference": -13.8, "mean_absolute_difference_as_percent_of_the_mean_size": 10.0, "mean_absolute_difference_in_changes_between_members_as_percent_of_their_mean_size": 30.9}}}]}